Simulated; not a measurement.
{"formula": "Ca3Mn2Ge3O12", "space_group": "I4_1/a", "property": "band gap", "method": {"name": "HSE06, without phonons or spin–orbit coupling", "program": "dft", "known_error": "In our tests on 44 magnetic insulators of 3d metals, HSE06 missed the measured gap, mostly an edge of absorption, by 0.7 eV on average, and was usually too wide."}, "notes": ["Excitations within a partly filled d shell can absorb light far below this gap.", "The remaining notes are on the crystal's structure and ground state.", "r²SCAN+U can choose the wrong magnetic order, or give one to a crystal that really has none."], "structure": {"origin_choice": 2, "cell": {"a": 12.323, "c": 12.368}, "sites": [["Ca", "8e", 0, 0.25, 0.3722], ["Ca", "16f", 0.1251, 0.0027, 0.7503], ["Mn", "8c", 0, 0, 0], ["Mn", "8d", 0, 0, 0.5], ["Ge", "4a", 0, 0.25, 0.125], ["Ge", "4b", 0, 0.25, 0.625], ["Ge", "16f", 0.1251, 0.4962, 0.7583], ["O", "16f", 0.0321, 0.4459, 0.8564], ["O", "16f", 0.0357, 0.0501, 0.3377], ["O", "16f", 0.0482, 0.1492, 0.0358], ["O", "16f", 0.0521, 0.3467, 0.5326], ["O", "16f", 0.1438, 0.0373, 0.5455], ["O", "16f", 0.1623, 0.4696, 0.0599]], "relaxed_in": "r²SCAN+U (U = 1.7 eV on Mn)", "starting_structure": "a measured one from the Crystallography Open Database"}, "values": {"band_gap_eV": 2.87, "gap_type": "direct", "valence_top_at": "Γ", "conduction_bottom_at": "Γ", "least_direct_gap_eV": 2.87, "sizes_of_the_largest_moments_within_atomic_spheres_μB": {"Mn": 3.37}}, "ground_state": {"method": "r²SCAN+U", "program": "dft", "energy_above_hull_meV_per_atom": 0, "band_gap_eV": 1.36, "magnetic_order": "antiferromagnetic"}, "run_times": {"this_property": ["HSE06 single point (80 atoms, 4 k-points, spin-polarised): 71 s on 32 vCPUs (AMD EPYC)."]}}